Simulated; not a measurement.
{"material": "amorphous SiO₂/largely crystalline HfO₂ with an oxide layer of 50% Mo and 50% Y", "family": "dipole layers between amorphous silica and largely crystalline hafnia", "design": {"dopant": "Y", "codopant": "Mo", "share": 50}, "added_cations_1e14_per_cm2": {"Mo": 3.63, "Y": 3.63}, "method": "Learned potentials made this structure. NEP89 quenched the two films, and PET-MAD relaxed them, and then, with every mass set to 25 u, melted the middle of the stack at 5000 K, held it at 3200 K for 4.5 ps, cooled it to 1400 K in 9 ps and then to 100 K, and relaxed it. r²SCAN at 500 eV (PAW, Γ point, dipole correction) then relaxed it for up to 12 steps, towards 0.12 eV/Å. Atoms tagged 0 stayed where the potentials put them, and those tagged 2 moved as one body. The undoped stacks' and crystalline oxides' values were calculated beforehand in the DFT code, with the same PAW files. A threshold shift is the vacuum step of a blank, which is the same stack with a layer of HfO₂, less this stack's.", "check_against_measurements": "This method missed its check: for six elements, differences between mean shifts were 0.32 V off, where 0.25 was allowed and predicting no change gives 0.44. That supports a large change's direction, and not its size. The other quantities are unchecked. No measured shift was compared for Mo. Measured with Y alone, in other stacks: −0.14 V for 0.1 nm of its oxide, and −0.22 V for 0.7 nm (Zheng et al., IEEE Transactions on Electron Devices, 2022).", "limits": "There is no silicon channel, gate metal or fixed charge, and the layer was put at the interface by hand. The potentials have no explicit long-range electrostatics. PET-MAD's energies favour large dipoles more than r²SCAN's do, so it probably exaggerates differences between layers. The slab's free faces can set its gap. The melt's height is fixed by an assumed volume for each oxide, which the added thickness mostly repeats.", "note": "This is one small glass. Its step scatters from glass to glass by 0.6 to 1.2 V, depending on the layer, so only the mean of many is a prediction. A state's shares are as the DFT code divides it among the atoms, and another division would give other shares.", "zero_of_the_shifts": "The blank only adds HfO₂ to HfO₂, which should shift nothing, yet its vacuum step lies 0.26 ± 0.05 V from that of the stack with no layer, for an unknown cause. So the zero of these shifts is unsure by about that much, and those from the blank were mostly more negative than the measured ones. This layer's mean shift is negative from the blank and positive from the stack with no layer, so the calculation doesn't show which way it moves a threshold.", "threshold_shift_of_all_cells_V": {"mean": -0.226, "standard_error": 0.074, "cells": 128, "mean_from_the_stack_with_no_layer": 0.039}, "r2SCAN": {"vacuum_step_hafnia_less_silica_eV": 0.166, "slab_gap_eV": 2.554, "highest_filled_state_shares": {"Si": 0.0, "O": 0.95, "Hf": 0.04, "Y": 0.0, "Mo": 0.0}, "lowest_empty_state_shares": {"Si": 0.0, "O": 0.37, "Hf": 0.02, "Y": 0.02, "Mo": 0.59}, "threshold_shift_V": -2.018, "largest_force_left_eV_per_angstrom": 0.066, "dopants": {"Mo": {"effective_coordination_number": 4.01, "oxygen_bond_angstrom": 1.795, "share_of_its_oxygens_on_Si": 0.06, "share_of_its_oxygens_on_Hf": 0.41}, "Y": {"effective_coordination_number": 5.5, "oxygen_bond_angstrom": 2.276, "share_of_its_oxygens_on_Si": 0.15, "share_of_its_oxygens_on_Hf": 0.55}}, "Si_O_Si_bridges": 47, "oxygens_on_one_Si": 2, "O_O_bonds": 0}, "structure_from_the_learned_potentials": {"cell_angstrom": [10.5, 10.5, 30.0], "elements": "Si Si Si O O O O O Si O O O O O O O O O Si O Si O O O Si O O O O O Si O Si O O Si Si O Si Si Si O O O Si O O O Si O O Si O Si Si O O O O O O O O Si O O O Si Si O Si Si Hf O O Hf Hf O Hf O O O O O O Hf O Hf O Hf Hf O O Hf Hf O O O O Hf O O Hf O O O O Hf Hf Hf O Hf O O O O O Hf O O O O O Hf O Hf Hf O Hf O O O Hf O Hf O O O O O Hf O O O O O O Y Y O O O O O O O O Y Mo Mo Mo O Mo O O O O O Y O", "tags": "10100011001001011011010010101011010110001111011001101101000110010101100012212221222112122222121212221112112111221111212111212122111122222121112111111111111111111111111111", "positions_angstrom": [[4.966, 7.985, 11.326], [5.356, 6.507, 5.888], [5.511, 1.632, 9.213], [4.18, 5.397, 5.727], [1.628, 4.806, 5.655], [1.114, 8.47, 7.822], [4.636, 2.4, 10.334], [4.79, 3.86, 12.45], [8.049, 5.33, 6.1], [6.78, 2.412, 8.553], [0.175, 1.313, 12.641], [6.089, 2.103, 6.036], [2.906, 4.525, 7.951], [2.92, 1.929, 12.37], [0.042, 10.028, 6.023], [8.527, 2.486, 13.115], [5.174, 6.54, 12.029], [6.75, 5.894, 5.295], [2.862, 5.604, 9.156], [1.197, 0.901, 15.338], [1.043, 8.726, 6.23], [5.515, 7.963, 9.801], [2.514, 9.02, 5.671], [9.442, 9.755, 8.356], [0.368, 1.867, 9.537], [4.476, 9.098, 7.574], [3.36, 8.225, 11.215], [7.927, 3.803, 6.608], [1.992, 9.966, 12.452], [8.487, 1.21, 6.805], [0.323, 4.768, 10.4], [1.488, 1.028, 10.362], [0.017, 8.71, 8.98], [0.354, 4.903, 12.022], [3.513, 2.834, 6.014], [1.658, 0.964, 11.978], [9.106, 1.508, 11.994], [0.571, 7.324, 5.569], [4.574, 1.642, 6.387], [4.758, 7.742, 8.408], [4.433, 2.368, 11.937], [9.451, 1.748, 10.392], [6.111, 0.36, 10.042], [5.802, 9.176, 12.061], [0.358, 5.767, 6.008], [0.849, 3.386, 9.763], [0.859, 8.984, 10.326], [5.62, 6.753, 7.471], [9.351, 6.058, 8.534], [1.43, 5.85, 9.889], [9.331, 5.002, 9.772], [4.083, 9.208, 5.993], [3.841, 5.103, 10.344], [1.275, 5.937, 12.921], [9.804, 0.37, 7.227], [9.572, 7.452, 9.292], [4.896, 7.964, 5.269], [0.142, 5.61, 7.629], [4.504, 1.344, 7.992], [8.0, 0.251, 11.951], [2.826, 5.517, 12.798], [0.369, 1.413, 7.932], [4.37, 0.25, 5.57], [4.166, 5.272, 11.927], [9.456, 5.36, 5.273], [1.108, 7.465, 12.424], [3.315, 7.041, 8.574], [1.829, 8.62, 11.569], [6.418, 0.108, 11.612], [8.207, 6.273, 7.42], [3.06, 4.377, 6.328], [7.349, 2.369, 7.017], [6.525, 7.482, 19.37], [9.907, 5.166, 24.675], [6.41, 7.973, 24.73], [4.714, 10.059, 20.66], [1.16, 9.124, 24.299], [9.909, 10.416, 24.676], [8.158, 3.873, 24.304], [2.981, 3.747, 20.876], [1.159, 7.654, 22.909], [1.157, 5.13, 22.717], [2.907, 5.166, 24.671], [3.154, 1.883, 17.363], [1.236, 0.8, 19.01], [2.909, 1.29, 23.201], [9.376, 4.232, 15.797], [8.161, 9.123, 24.304], [6.406, 2.723, 24.731], [6.408, 1.287, 23.206], [1.158, 3.874, 24.299], [8.156, 2.402, 22.917], [2.608, 9.884, 17.135], [2.909, 6.54, 23.201], [8.139, 4.798, 20.603], [4.667, 10.379, 22.718], [6.402, 6.256, 21.089], [2.91, 7.976, 24.726], [4.664, 5.13, 22.719], [4.659, 3.874, 24.301], [0.983, 8.685, 19.016], [3.007, 9.004, 20.622], [9.946, 7.397, 19.361], [8.159, 7.653, 22.915], [8.009, 0.771, 18.853], [4.498, 3.568, 18.814], [8.158, 5.127, 22.721], [4.637, 4.993, 20.564], [8.191, 10.098, 20.581], [1.168, 9.97, 20.594], [4.661, 7.654, 22.913], [9.906, 1.288, 23.204], [9.875, 8.93, 20.89], [9.922, 6.25, 21.071], [9.892, 3.74, 20.817], [8.278, 0.91, 15.53], [8.158, 10.378, 22.721], [6.452, 2.264, 19.237], [6.408, 5.164, 24.678], [5.876, 1.926, 17.21], [2.827, 1.004, 21.092], [9.868, 1.002, 20.922], [1.157, 10.379, 22.717], [4.492, 0.135, 17.397], [9.912, 7.975, 24.727], [9.923, 2.292, 19.301], [4.662, 9.124, 24.302], [1.156, 2.403, 22.91], [1.181, 4.868, 20.614], [10.343, 1.827, 17.256], [6.638, 7.64, 17.166], [8.25, 8.722, 18.949], [6.41, 6.537, 23.205], [4.659, 2.404, 22.911], [9.908, 6.539, 23.202], [6.409, 10.414, 24.68], [2.91, 10.416, 24.669], [5.491, 4.864, 16.622], [2.907, 2.726, 24.725], [1.088, 6.122, 19.087], [2.853, 2.286, 19.497], [6.445, 8.936, 20.829], [9.909, 2.725, 24.728], [1.166, 3.358, 19.144], [6.5, 1.03, 21.0], [5.57, 1.27, 12.522], [8.533, 6.724, 14.759], [9.856, 2.209, 14.989], [6.348, 1.52, 14.941], [8.134, 6.192, 19.173], [2.786, 4.442, 16.569], [0.797, 5.876, 14.464], [8.189, 3.34, 19.008], [3.713, 7.294, 16.761], [6.321, 3.748, 20.661], [5.784, 10.174, 15.946], [4.851, 6.344, 19.041], [7.883, 9.804, 17.011], [0.99, 0.297, 16.983], [4.138, 3.446, 16.746], [9.781, 5.952, 15.601], [10.19, 9.642, 16.808], [5.305, 6.688, 16.341], [9.941, 6.823, 17.114], [4.986, 9.124, 18.705], [5.471, 6.955, 14.69], [4.482, 2.785, 15.123], [2.941, 6.25, 21.016], [2.858, 7.5, 18.948], [4.622, 1.03, 19.279]]}, "structure_after_r2SCAN": {"cell_angstrom": [10.5, 10.5, 30.0], "elements": "Si Si Si O O O O O Si O O O O O O O O O Si O Si O O O Si O O O O O Si O Si O O Si Si O Si Si Si O O O Si O O O Si O O Si O Si Si O O O O O O O O Si O O O Si Si O Si Si Hf O O Hf Hf O Hf O O O O O O Hf O Hf O Hf Hf O O Hf Hf O O O O Hf O O Hf O O O O Hf Hf Hf O Hf O O O O O Hf O O O O O Hf O Hf Hf O Hf O O O Hf O Hf O O O O O Hf O O O O O O Y Y O O O O O O O O Y Mo Mo Mo O Mo O O O O O Y O", "tags": "10100011001001011011010010101011010110001111011001101101000110010101100012212221222112122222121212221112112111221111212111212122111122222121112111111111111111111111111111", "positions_angstrom": [[4.999, 7.985, 11.302], [5.356, 6.507, 5.888], [5.522, 1.612, 9.21], [4.18, 5.397, 5.727], [1.628, 4.806, 5.655], [1.114, 8.47, 7.822], [4.651, 2.36, 10.332], [4.898, 3.854, 12.377], [8.049, 5.33, 6.1], [6.78, 2.412, 8.553], [0.209, 1.369, 12.578], [6.089, 2.103, 6.036], [2.906, 4.525, 7.951], [2.973, 1.928, 12.346], [0.042, 10.028, 6.023], [8.514, 2.505, 13.03], [5.224, 6.525, 11.942], [6.75, 5.894, 5.295], [2.88, 5.599, 9.15], [1.576, 1.054, 14.961], [1.043, 8.726, 6.23], [5.539, 7.974, 9.774], [2.514, 9.02, 5.671], [9.442, 9.755, 8.356], [0.4, 1.86, 9.527], [4.476, 9.098, 7.574], [3.396, 8.254, 11.194], [7.927, 3.803, 6.608], [1.986, 9.968, 12.433], [8.487, 1.21, 6.805], [0.346, 4.755, 10.374], [1.527, 1.031, 10.344], [0.017, 8.71, 8.98], [0.405, 4.866, 11.993], [3.513, 2.834, 6.014], [1.703, 0.976, 11.966], [9.13, 1.508, 11.951], [0.571, 7.324, 5.569], [4.574, 1.642, 6.387], [4.758, 7.742, 8.408], [4.499, 2.348, 11.947], [9.472, 1.735, 10.348], [6.15, 0.326, 9.991], [5.853, 9.158, 12.027], [0.358, 5.767, 6.008], [0.869, 3.385, 9.722], [0.869, 8.978, 10.318], [5.62, 6.753, 7.471], [9.351, 6.058, 8.534], [1.452, 5.844, 9.881], [9.347, 4.999, 9.765], [4.083, 9.208, 5.993], [3.899, 5.071, 10.278], [1.37, 5.898, 12.848], [9.804, 0.37, 7.227], [9.572, 7.452, 9.286], [4.896, 7.964, 5.269], [0.142, 5.61, 7.629], [4.504, 1.344, 7.992], [8.046, 0.231, 11.914], [2.905, 5.466, 12.704], [0.369, 1.413, 7.932], [4.37, 0.25, 5.57], [4.252, 5.242, 11.85], [9.456, 5.36, 5.273], [1.174, 7.43, 12.386], [3.315, 7.041, 8.574], [1.858, 8.621, 11.552], [6.467, 0.078, 11.561], [8.207, 6.273, 7.42], [3.06, 4.377, 6.328], [7.349, 2.369, 7.017], [6.917, 7.393, 19.006], [10.306, 5.052, 24.293], [6.809, 7.859, 24.348], [5.106, 9.975, 20.279], [1.56, 9.01, 23.917], [10.308, 10.302, 24.294], [8.557, 3.76, 23.922], [3.385, 3.652, 20.534], [1.558, 7.54, 22.526], [1.556, 5.016, 22.335], [3.307, 5.053, 24.288], [3.502, 1.793, 17.015], [1.646, 0.728, 18.621], [3.308, 1.177, 22.818], [9.324, 4.32, 15.583], [8.56, 9.009, 23.921], [6.805, 2.61, 24.349], [6.807, 1.173, 22.824], [1.557, 3.76, 23.916], [8.555, 2.289, 22.535], [3.034, 9.847, 16.649], [3.309, 6.427, 22.818], [8.526, 4.704, 20.231], [5.066, 10.266, 22.336], [6.786, 6.153, 20.701], [3.309, 7.863, 24.344], [5.063, 5.017, 22.337], [5.058, 3.76, 23.919], [1.374, 8.61, 18.64], [3.409, 8.918, 20.218], [10.329, 7.335, 19.028], [8.558, 7.54, 22.532], [8.398, 0.692, 18.467], [4.819, 3.522, 18.417], [8.557, 5.013, 22.338], [5.02, 4.901, 20.172], [8.58, 10.013, 20.211], [1.566, 9.885, 20.212], [5.06, 7.541, 22.53], [10.306, 1.174, 22.821], [10.267, 8.84, 20.528], [10.32, 6.146, 20.702], [10.282, 3.648, 20.454], [8.721, 0.896, 15.295], [8.557, 10.264, 22.339], [6.867, 2.17, 18.862], [6.807, 5.05, 24.295], [6.238, 1.917, 16.854], [3.23, 0.895, 20.709], [10.274, 0.898, 20.539], [1.556, 10.266, 22.334], [4.914, 0.062, 17.022], [10.311, 7.862, 24.344], [10.323, 2.224, 18.955], [5.062, 9.01, 23.919], [1.556, 2.289, 22.527], [1.572, 4.788, 20.236], [10.773, 1.889, 16.925], [7.025, 7.506, 16.815], [8.634, 8.646, 18.591], [6.809, 6.424, 22.822], [5.058, 2.291, 22.529], [10.307, 6.425, 22.82], [6.808, 10.3, 24.297], [3.309, 10.303, 24.287], [5.809, 4.757, 16.201], [3.306, 2.613, 24.342], [1.437, 6.036, 18.682], [3.252, 2.21, 19.148], [6.83, 8.846, 20.458], [10.308, 2.612, 24.346], [1.572, 3.283, 18.806], [6.907, 0.936, 20.616], [5.651, 1.246, 12.45], [8.779, 6.867, 14.396], [10.174, 2.332, 14.856], [6.802, 1.566, 14.683], [8.529, 6.11, 18.82], [3.094, 4.327, 16.142], [0.949, 5.772, 14.397], [8.589, 3.266, 18.642], [4.031, 7.202, 16.406], [6.697, 3.652, 20.258], [6.266, 10.135, 15.631], [5.253, 6.26, 18.63], [8.342, 9.687, 16.634], [1.474, 0.351, 16.584], [4.459, 3.363, 16.373], [9.859, 6.002, 15.37], [10.674, 9.707, 16.418], [5.636, 6.601, 16.035], [10.11, 6.967, 16.809], [5.393, 9.063, 18.31], [5.836, 6.912, 14.397], [4.787, 2.611, 14.782], [3.325, 6.158, 20.598], [3.222, 7.396, 18.582], [5.026, 0.965, 18.902]]}, "run_times": ["melt and quench of 2 cells with the learned potential PET-MAD, 64 runs (170 atoms): 2,051 to 5,493 s each on 4 vCPUs (AMD EPYC, Intel Xeon).", "r²SCAN relaxation, 128 runs (170 atoms): 131 to 1,350 s each on 16 vCPUs (AMD EPYC, Intel Xeon).", "HSE06 single point, 4 runs (170 atoms): 487 to 845 s each on 16 vCPUs (AMD EPYC, Intel Xeon)."]}